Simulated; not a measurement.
{"formula": "CaB2S4", "space_group": "P2_1/c", "property": "refractive index and optical absorption", "method": {"name": "r²SCAN by independent particles, moved to HSE06's gap, without excitons, local fields, phonons or spin–orbit coupling", "program": "dft", "known_error": "In our tests on 54 crystals with direct gaps over 1.2 eV, it missed the refractive index measured below the gap by 3% on average, while Abbe numbers were about a quarter too high, and absorption near the edge was often only half the measured."}, "notes": ["The onsets share the error of HSE06's gap. In our tests on 150 semiconductors to which it gave 1 to 4 eV, HSE06 missed the measured gap by 0.3 eV on average, and was up to about 1 eV too narrow in ionic ones.", "The remaining notes are on the crystal's structure and ground state.", "The gap in r²SCAN is typically 20 to 30% too narrow, by our tests."], "values": {"refractive_index_at_long_wavelengths": 2.26, "electronic_permittivity": 5.1, "refractive_index_at_589_nm": 2.33, "refractive_index_at_589_nm_by_polarisation": {"at 52° from c": 2.29, "at 32° from a": 2.34, "along b": 2.37}, "birefringence_at_long_wavelengths": 0.067, "birefringence_at_589_nm": 0.077, "abbe_number": 24, "onset_of_direct_absorption_at_1_per_μm_eV": 4.07, "onset_above_band_gap_eV": 0.19, "onset_of_direct_absorption_at_10_per_μm_eV": 4.75, "direct_absorption_at_589_nm_per_μm": 0, "efficiency_of_an_ideal_solar_cell_0.5_μm_thick_by_direct_absorption_percent": 0.0}, "structure": {"cell": {"a": 6.273, "b": 13.935, "c": 6.106, "beta": 109.83}, "sites": [["Ca", "4e", 0.1911, 0.108, 0.2765], ["B", "4e", 0.2726, 0.7257, 0.8395], ["B", "4e", 0.4722, 0.5821, 0.5864], ["S", "4e", 0.0805, 0.7398, 0.0252], ["S", "4e", 0.255, 0.0037, 0.8681], ["S", "4e", 0.3844, 0.5961, 0.856], ["S", "4e", 0.4625, 0.1968, 0.04]], "relaxed_in": "r²SCAN", "starting_structure": "a guess, made by putting other elements into another crystal's structure, and relaxing or resizing it with learned potentials"}, "ground_state": {"method": "r²SCAN", "program": "dft", "energy_above_hull_meV_per_atom": 14, "magnetic_order": "none"}, "notes_on_the_results": {"notes": ["Every transition is moved up by 0.74 eV, which makes the least direct gap 3.88 eV, as in HSE06. That is also its band gap.", "The transition across r²SCAN's least direct gap, at Γ, is weak: its Kane energy 2|p|²/m is 0.19 eV, as a mean over polarisations. That is summed over the 2 transitions within about 0.03 eV of the lowest. The first transition at that point whose mean Kane energy is 1 eV or more lies 1.32 eV higher.", "Some polarisation reaches 1 per μm at 3.98 eV, and at 4.14 eV all of them do, a spread of 0.16 eV. The first polarisation lies along b and the last nearly perpendicular to the bc plane, 90° apart.", "Up to 11 eV, the mean ε₂, smoothed by 0.1 eV, has a peak of 9.7 at 7.9 eV.", "The remaining notes are on the crystal's structure and ground state.", "Another structure of this formula, one built by analogy with a form of CaGa₂S₄, in space group Cccm, lies 13 meV per atom below the crystal."]}, "run_times": {"this_property": ["HSE06 single point with band energies (28 atoms, 12 k-points, bands at 7 k-points): 19 s on 16 vCPUs (AMD EPYC).", "r²SCAN single point with independent-particle optics (28 atoms, 40 k-points, 200 bands, k·p interpolation between the k-points): 35 s on 16 vCPUs (AMD EPYC).", "r²SCAN single point with independent-particle optics (28 atoms, 40 k-points, 1 k-point for the optics, 69 empty bands): 15 s on 16 vCPUs (AMD EPYC).", "Together these used 18 vCPU-minutes."]}}